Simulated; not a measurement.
{"formula": "Ba(N3)Cl", "space_group": "P2_1/m", "property": "band gap", "method": {"name": "HSE06, without phonons or spin–orbit coupling, but for the values that name the coupling", "program": "dft", "known_error": "In our tests on ten ionic halides to which it gave 4 to 6 eV, HSE06 was 1.1 to 2.6 eV narrower than the measured band gap."}, "notes": ["HSE06's band edges were sought on its k-mesh, at points where the ground state's bands lie at or near their edges, and where its own levels pointed to a narrower gap. So a place that symmetry doesn't fix is usually taken from those bands, and is only rough.", "Coordinates of k are in the reciprocal axes of the conventional cell.", "The remaining notes are on the crystal's structure and ground state.", "r²SCAN makes azides too stable beside N₂. So an azide can seem stable though the real one would release energy by giving off N₂."], "values": {"band_gap_eV": 5.36, "gap_type": "indirect", "valence_top_at": "zone-boundary point k = (0.5, 0, 0)", "conduction_bottom_at": "zone-boundary point k = (0, 0, 0.5)", "least_direct_gap_eV": 5.55, "least_direct_gap_at": "near k = (0.04, 0, −0.46)", "band_gap_with_spin_orbit_eV": 5.35}, "structure": {"cell": {"a": 5.6, "b": 4.519, "c": 7.838, "beta": 101.45}, "sites": [["Ba", "2e", 0.1842, 0.25, 0.2625], ["N", "2e", 0.1388, 0.25, 0.8788], ["N", "2e", 0.3457, 0.25, 0.8669], ["N", "2e", 0.5507, 0.25, 0.8572], ["Cl", "2e", 0.7373, 0.25, 0.4467]], "relaxed_in": "r²SCAN", "starting_structure": "a calculated one from the Materials Project"}, "ground_state": {"method": "r²SCAN", "program": "dft", "energy_above_hull_meV_per_atom": 20, "band_gap_eV": 4.53, "magnetic_order": "none"}, "notes_on_the_results": {"notes": ["The gap with spin–orbit coupling is HSE06's, less the 0.01 eV that the coupling takes from the gap in r²SCAN on this structure."]}, "run_times": {"this_property": ["HSE06 single point with band energies (10 atoms, 24 k-points, bands at 5 k-points): 11 s on 16 vCPUs (AMD EPYC).", "r²SCAN+SOC single point with band energies (10 atoms, 48 k-points, with a search for the band edges over many further k-points): 10 s on 16 vCPUs (AMD EPYC).", "Together these used 5.6 vCPU-minutes.", "Of these, the runs added for a study of the band edges with spin–orbit coupling (methods run: r²SCAN+SOC) used 2.7 vCPU-minutes.", "A calculation may also rest on runs that weren't added for it."]}}